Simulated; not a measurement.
{"formula": "Ni3S2", "space_group": "R32", "property": "relaxed structure and ground state", "method": {"name": "LAK", "program": "VASP 6.6.1", "in_general": "The crystal is relaxed with density functional theory in VASP, a plane-wave PAW code, using LAK, a meta-GGA functional, with spin. DFT starts from a learned potential's guess (PET-MAD or PET-OMat) where that lies near the starting structure, and from the starting structure too where the guess goes far. A few collinear magnetic orders are tried wherever a moment survives, and the relaxation keeps the starting symmetry unless such an order lowers it. All this is at 0 K, for perfectly ordered crystals, without zero-point energy, spin–orbit coupling, a Hubbard U or long-range dispersion forces. VASP gives the energies, forces and stresses, and our own optimiser moves the atoms and the cell, with the stress corrected for the finite cutoff."}, "structure": {"cell": {"a": 5.788, "c": 7.223}, "sites": [["Ni", "9d", 0.7449, 0, 0], ["S", "6c", 0, 0, 0.2412]], "relaxed_in": "LAK", "starting_structure": "a measured one from the Crystallography Open Database", "before_relaxation": {"space_group": "R32", "cell": {"a": 5.746, "c": 7.135}, "sites": [["Ni", "9d", 0.747, 0, 0], ["S", "6c", 0, 0, 0.245]]}}, "values": {"volume_Å3_per_atom": 13.97, "density_g_per_cm3": 5.71, "formation_energy_eV_per_atom": -0.355, "band_gap_eV": 0.0, "magnetic_order": "none"}, "measured": ["Measured at an unlisted temperature: a = 5.746 Å and c = 7.135 Å (Fleet, American Mineralogist 62, 341, 1977; COD 9000564). The relaxed volume is 2.7% larger. In the measured cell, the relaxed fractional coordinates put every atom within 0.03 Å of its measured place."], "notes_on_the_results": {"notes": ["Relaxed Ni₃S₂: space group R32, 5 atoms in the primitive cell, 13.97 Å³ per atom, 5.71 g/cm³", "Neighbours: Ni has 4 S (2 at 2.28 and 2 at 2.29 Å) and 4 Ni (2 at 2.53 and 2 at 2.56 Å). S has 6 Ni (3 at 2.28 and 3 at 2.29 Å).", "Formation energy: −0.355 eV per atom, from ferromagnetic fcc Ni (space group Fm-3m) and orthorhombic S₈ (space group Fddd).", "Magnetism: no moments. No lower state came from starting with parallel spins.", "Band gap (LAK): none, so it is a metal. The density of states at the Fermi level, averaged over about 0.1 eV, is 0.47 per eV per atom."]}, "run_times": {"this_calculation": ["The learned potential PET-OMat, first guess at the structure, which DFT may not use (5 atoms): 16 s on 4 vCPUs (Intel Xeon).", "VASP, LAK single point, 4 runs (5 atoms): from 83 s (108 k-points, spin-polarised, light settings) to 18 min (500 k-points, spin-polarised, light settings) on 4 vCPUs (AMD EPYC), summing to 24 min.", "The learned potential PET-OMat, finite-difference Hessian to precondition DFT's relaxation (5 atoms): 9 s on 4 vCPUs (Intel Xeon).", "VASP, LAK relaxation (5 atoms, 500 k-points, 5 steps): 4.1 min on 16 vCPUs (AMD EPYC).", "VASP, LAK single point with band energies (5 atoms, 686 k-points, bands at 182 k-points): 2.9 min on 16 vCPUs (AMD EPYC).", "Together these used 3.5 vCPU-hours."]}}